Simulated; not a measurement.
{"formula": "CdGa2S4", "space_group": "I-4", "property": "Pockels effect", "method": {"name": "r²SCAN perturbation theory for χ⁽²⁾, the Raman tensors, the Born charges and the vibrations at Γ, in a clamped cell at 0 K and at low optical frequency", "program": "The DFT code, with our own scripts for combining those by Veithen, Gonze and Ghosez's formula", "known_error": "In our tests on ten bulk crystals with gaps over 1.5 eV in r²SCAN, a main entry was typically 16% from the measured one and 0.6 to 1.3 times it, but three or four times off against films of AlN and GaN, and other entries were rougher."}, "notes": ["r is in Voigt's notation, with x, y and z along a, b and c. Symmetry gives the entries that aren't listed, and all change sign in the inverted crystal.", "Each largest value is over all polarisations of the light and directions of the field. The field's sense, which isn't given, is the one that makes r positive, and its parts' signs follow that.", "A field E changes the refractive index n by −n³rE/2.", "The remaining notes are on the crystal's structure and ground state.", "The gap in r²SCAN is typically 20 to 30% too narrow, by our tests."], "caution": "The crystal's structure or ground state is in some doubt; see the notes after the results.", "values": {"largest_r_pm_per_V": 3.51, "largest_n3r_pm_per_V": 43.5, "largest_n3r_over_the_permittivity_along_the_field_pm_per_V": 5.0, "of_the_largest_r": {"light_polarised": "at θ = 52° from z and φ = −40° from x", "field": "at θ = 61° from z and φ = −42° from x", "electrons_part_pm_per_V": 2.63, "ions_part_pm_per_V": 0.87, "clamped_permittivity_along_the_field": 8.71, "vibrations_that_give_most": [{"frequency_cm-1": 84, "part_pm_per_V": 0.61, "kinetic_energy": "49% on Cd, 30% on S and 21% on Ga"}, {"frequency_cm-1": 135, "part_pm_per_V": 0.2, "kinetic_energy": "69% on Ga and 27% on S"}, {"frequency_cm-1": 162, "part_pm_per_V": 0.15, "kinetic_energy": "60% on Ga and 40% on S"}]}, "r_pm_per_V": {"r41": -3.13, "r63": -2.72, "r13": 0.43, "r51": 0.39}, "electrons_parts_pm_per_V": {"r41": -2.27, "r63": -2.26, "r13": 0.35, "r51": 0.35}, "ions_parts_pm_per_V": {"r41": -0.86, "r63": -0.46, "r13": 0.09, "r51": 0.04}, "refractive_indices_for_light_polarised": {"across c": 2.317, "along c": 2.312}}, "measured": ["Measured: refractive index 2.3 (single crystal, at 500 nm, in the basal plane).", "Measured: refractive index 2.3 (in the basal plane)."], "structure": {"cell": {"a": 5.6, "c": 10.198}, "sites": [["Cd", "2a", 0, 0, 0], ["Ga", "2b", 0, 0, 0.5], ["Ga", "2c", 0, 0.5, 0.25], ["S", "8g", 0.2332, 0.2271, 0.6354]], "relaxed_in": "r²SCAN", "starting_structure": "a measured one from the Crystallography Open Database"}, "ground_state": {"method": "r²SCAN", "program": "dft", "energy_above_hull_meV_per_atom": 0, "magnetic_order": "none"}, "notes_on_the_results": {"notes": ["The electrons' response keeps r²SCAN's own gap, which is about 2.7 eV on its k-mesh, though a mesh can miss the band edges. The cell is clamped, as above its acoustic resonances, so the part that a piezoelectric strain adds is left out.", "The product n³r is largest for about the same light and field as r.", "The ratio of n³r to the clamped permittivity along the field is largest for about the same light and field as r.", "The remaining notes are on the crystal's structure and ground state.", "Learned potentials relaxed some other structures of this formula and put them higher, and DFT didn't calculate them, so one may still be lower."]}, "run_times": {"this_property": ["r²SCAN DFPT Raman tensors and χ⁽²⁾ with their ground state (7 atoms, 4×4×4 k-mesh, 6×6×6 k-mesh for the density and further k-points of its own for the field's response): 88 s on 16 vCPUs (AMD EPYC).", "r²SCAN DFPT Γ-point phonons, permittivity and Born charges with their ground state (7 atoms, 5×5×5 k-mesh, further k-points of its own for the field's response): 21 s on 16 vCPUs (AMD EPYC).", "Together these used 29 vCPU-minutes."]}}